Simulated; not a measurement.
{"formula": "CaTi2O4", "space_group": "Cmcm", "property": "vacancy", "of": {"defect": "O vacancy", "site": ["O", "4a", 0, 0, 0], "charge": 0}, "method": {"name": "r²SCAN+U (U = 1.4 eV on Ti) supercell, relaxed in a fixed cell", "program": "dft"}, "notes": ["It is in an antiferromagnetic supercell of 112 atoms that repeats every 10.5 Å.", "With a U, the energy of elemental O has a shift that is fitted to measured formation enthalpies.", "In the compound the chemical potential of O is at most its element's, and wherever it is lower, the vacancy costs less by as much.", "Only the neutral defect was calculated, though in a crystal with a gap a charged one may cost less.", "An element's sites are numbered in the order in which the structure lists them.", "The remaining notes are on the crystal's structure and ground state.", "r²SCAN+U can choose the wrong magnetic order, or give one to a crystal that really has none.", "A U can give moments to a compound with one d electron that really has none, as it does the metal SrVO₃, and VO₂, whose ions really pair."], "caution": "Some of these results are doubtful; see the notes after them.", "values": {"formation_energy_with_its_atom_put_in_its_element_eV": 6.51, "element_as": "O₂'s fitted energy", "change_of_net_moment_muB": 0.0}, "structure": {"cell": {"a": 3.094, "b": 10.025, "c": 9.986}, "sites": [["Ca", "4c", 0, 0.1142, 0.25], ["Ti", "8f", 0, 0.368, 0.0678], ["O", "4a", 0, 0, 0], ["O", "4c", 0, 0.4408, 0.25], ["O", "8f", 0, 0.2722, 0.6072]], "relaxed_in": "r²SCAN+U (U = 1.4 eV on Ti)", "starting_structure": "a measured one from the Crystallography Open Database"}, "ground_state": {"method": "r²SCAN+U", "program": "dft", "energy_above_hull_meV_per_atom": 0, "magnetic_order": "antiferromagnetic"}, "notes_on_the_results": {"notes": ["Of the sites that DFT relaxed, the cheapest is O1.", "Relaxing moves the nearest atoms: 4 Ti by under 0.01 Å on average.", "The crystal's gap in r²SCAN+U is 1.26 eV, and the vacancy leaves no level deep in it, and no free electrons or holes. Its filled levels lie in the valence band or near it, so any electrons that it frees lie that low, which doesn't rule out a deep donor.", "Taken as a simple anion's, the vacancy frees two electrons. A U can hold them on single atoms, so relaxations were started with them on chosen atoms, and with none chosen. In the lowest, no single atom with a U takes up much of them. Every start ended in that state. Other placements may be lower.", "A learned potential (PET-OMat) gave DFT its first guesses, and found no other low minimum by pushing the atoms around this vacancy. Also relaxed: O3, 0.17 eV higher (its largest move is O's 0.10 Å); O2, 0.75 eV higher (its largest move is O's 0.08 Å).", "The remaining notes are on the crystal's structure and ground state.", "Only estimates put some other structures of this formula higher, so one may still be lower. They rest on stored DFT results in the DFT code's r²SCAN+U+rVV10, shifted by a fit to the scale of the DFT code's r²SCAN+U. Only the shift depends on structures that a learned potential relaxed.", "The lowest calculated mixture of competing phases rests on the fitted energy of Ti, with which that metal's compounds are usually off by 0.1 eV for each of its atoms, and seldom by over 0.3. Alloys and other metal-rich compounds of Ti are left out in r²SCAN+U, and one of them might lower the mixture."]}, "run_times": {"this_property": ["The learned potential PET-OMat, relaxations of a supercell with a vacancy (111 atoms, 3 defect positions): 49 s on 16 vCPUs (AMD EPYC).", "r²SCAN+U relaxation in a fixed cell, 10 runs (5 k-points, spin-polarised): from 63 s (112 atoms, 4 steps) to 5.8 min (111 atoms, 9 steps) on 16 vCPUs (AMD EPYC), summing to 25 min.", "r²SCAN+U single point (28 atoms, 20 k-points, spin-polarised): 19 s on 4 vCPUs (AMD EPYC).", "r²SCAN+U single point, 3 runs (spin-polarised): from 14 s (28 atoms, 72 k-points) to 1.9 min (111 atoms, 18 k-points) on 16 vCPUs (AMD EPYC), summing to 3.9 min.", "Together these used 8.1 vCPU-hours.", "Its runs, timed or not, include those on the perfect crystal, but not any shared ones behind its element's energy."]}}